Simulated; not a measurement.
{"film": "NiAl", "face": "NiAl(110)", "precursor": "Ni(tmeda)Cl2", "co_reactants": ["Al(N(CH3)2)3", "H2"], "abbreviations": {"tmeda": "tetramethylethylenediamine, C6H16N2"}, "about": "A calculated cycle of thermal atomic layer deposition (ALD), in growth on one face of the film itself, so it says nothing of nucleation on another material. Its values are calculated, and use a measurement only where they say so. The precursor and the process may never have been tried, and volatility wasn't calculated. * marks an adsorbed species, (g) a gas and (s) a solid. Formulas show which atoms are joined, and no multiple bonds.", "caveat": "In rev-vdW-DF2's tests of this slab with Cl, CO and an adatom, a finer k-mesh than the energies' moved an energy of adsorption by up to 0.02 eV (1.2%), a wider cell (where the site was the same) by 0.01 eV (1.1%), and more held layers by 0.04 eV (2.9%), where the percentages are of those energies' mean size.", "series": ["Thermal ALD on NiAl(110) with Al(N(CH3)2)3 and then H2, in which the metal's precursor changes", "Thermal ALD on NiAl(110) from Ni(tmeda)Cl2, in which the co-reactant changes", "Thermal ALD from Ni(tmeda)Cl2 and Al(N(CH3)2)3 and then H2, in which the film or its face changes"], "conditions": "Ni(tmeda)Cl2 at 10 Pa for 2 s, then Al(N(CH3)2)3 at 100 Pa for 10 s, then H2 at 100 Pa for 10 s, each followed by 5 s in vacuum. Single Al(N(CH3)2)3 units are in equilibrium with larger molecules, which are taken to land as such units with no barrier.", "method": {"slab": "The slab was cut from the crystal at rev-vdW-DF2's lattice (a = 2.881 Å), and is 6.2 Å thick, with its lowest 50% of atoms held and Al and Ni outermost. In rev-vdW-DF2 it had the lowest surface energy of 8 endings of 5 low-index faces that aren't polar, each in its smallest cell, at chemical potentials midway between those of the film's equilibria with its two neighbouring solids.", "dft": "Plane-wave PAW DFT in our DFT code. Each adsorbed fragment and each step was calculated alone on a slab about 11 to 14 Å wide. Learned potentials proposed poses and paths, and rev-vdW-DF2 gave the structures and the adsorbates' harmonic vibrations. r²SCAN+rVV10, optB88-vdW and RPBE are single points on those. optB88-vdW is close kin to rev-vdW-DF2, so their agreement shows little. RPBE has no dispersion, and can leave a molecule unbound on those structures, which acts as a false barrier to its landing, so its kinetics means little for bulky precursors.", "network": "The steps were listed by rule: the loss of each ligand, the scissions of small fragments, chosen transfers of H and of ligands, and the ways to volatile products. A step outside that list may be faster. A metal complex or silane that any of our cycles doses is taken only in the pose in which it lands, even where a step makes it on the face. Some have a form that is lower by 0.2 to about 2 eV, so such a step can be far too slow. A larger ligand breaks down only by the one or two routes that a rough search with the learned potential PET-MAD found easiest, and takes H in one order. That choice matters: for one Ru precursor, adding other cycles' carbon fragments cut the growth 7 to 600 times, and the precursor's own deposition thousands of times. The co-reactant by itself runs on all this cycle's steps, which depend on the precursor's ligands, so its own deposit, and whether growth counts as self-limited, can differ greatly between cycles on one face.", "rates": "Harmonic transition-state theory, on the adsorbates' own modes less a saddle's lowest, with those under 50 cm⁻¹ raised to that, and ideal gases with their full entropy. There's no tunnelling, and equivalent paths count once. Diffusion and a molecule's landing in its adsorbed state are assumed to have no barrier. An atom joins or leaves a solid, with no barrier, as a bare adatom. On a flat face a lone one usually lies well above the solid, so the last ligand may leave more easily at a real step or island. A metal atom can also do so with one of the face's O, as at a kink, and in a further run with one halogen. Either can give etching, which may or may not be real. Where DFT's layers of a compound film's own elements, or of Al or Zn, gather into islands, atoms also pass straight between those and the solids, which can speed etching as well as growth, though a step's values are a lone adatom's. Other atoms first have to leave theirs.", "simulation": "Our own mean-field rate equations, with 15 sites a nm² and nothing fitted to measurements, ran from the clean face for up to 100 cycles. Residues can go on building up for thousands, so even a growth that isn't marked as still changing may later fall, or stop. By-products never return, one with a metal, Si or B but no C or H leaves no faster than its vapour pressure in that functional allows (where it isn't also a reactant, and the calculated solids and 100 Pa of O2 can make it up; RPBE's is often many powers of ten above the others', and can give false etching), and the face keeps its structure. In a cycle, residues stay on top and block the face, and a solid that their chemical potentials favour is only noted. The precursor was also run by itself, on the steps that all its cycles on this face share, and once more with its metal's carbides, nitrides, oxides and phosphides free to grow and one atomic layer of the film within reach. Any carbon of its own can also become graphite, with no barrier, in a third such run, and in no other. In those three its own O, and its N except on a nitride, are crowded as its other fragments are. No other solid has a surface of its own, so the model can miss the growth of an oxide that ends a real window. The cycles ended sooner only where they repeated exactly, or were very slow to integrate. Any others are marked as still changing if their deposit varied by over 5% plus 0.005 atoms a nm² in the last 30, unless they swing. A swing's mean can depend on the time steps. The metal and each calculated compound of the film's two elements can grow, with no barrier to nucleation or to mixing, though a bare metal atom reaches a compound only through its pure solid, and one atomic layer of the earlier film can react in each cycle, or in the whole of a reactant's run by itself. Many windows rest on that depth. Bare foreign adatoms that are under 1e-20 a site name no solid, unless the face also holds islands of them, or bare carbon chains.", "crowding": "A fragment's binding weakens as in DFT's layers of it, or of one with the same two or more atoms other than H, and steeply beyond the densest, which a small cell can make too sharp for a large ligand. Any other, and NH3, is raised by the layer's spreading pressure times its van der Waals footprint, and if it's volatile by at most its binding. Any attraction in DFT's layers is left out, unless single atoms gather into islands. A gas with a calculated vapour pressure counts as volatile above 1e-4 Pa, a sharp switch that can itself start or stop the growth. Only this cycle's own layers lend their curves, so another cycle on this face may crowd the same fragment differently. A molecule that may lie on top of the layer takes almost no room, so one that evaporates slowly can pile up past a layer. A metal complex's saddle is raised as its reactants are, and any other by the mean of its two sides. There are no hydrogen bonds between unlike species, so NH3 and H2O are hindered too much. In 5678 of our rev-vdW-DF2 calculations of a fragment or a saddle in a layer of another, made after this rule was chosen, the mean rise was 0.52 eV, and 0.80 eV by this rule, whose mean error was 0.50 eV (77% of the rises' mean size). 40% of those layers were of O, CO, Cl or F, and 75% on pure metals. A full layer can jam, since a step's products need their whole size in it, which can give a false lack of growth. Growth can be very sensitive to those sizes: making one residue 7% smaller cut one cycle's a hundredfold, and giving fragments that differ only in H their own sizes, in place of one, moved some onsets by over 200 K, in several functionals alike. The model also assumes that H crowds only H, that bare metal atoms crowd only each other, that a co-reactant's own O, N, halogen, Si, B, Al or Zn species crowd only each other (but for O beside a halide or oxide precursor), and that all the rest crowd each other. In DFT's layers those groups do crowd each other. The assumption stands in for a real layer's defects and for reactions on top of it, so the groups' amounts can add up to more than a real face holds. One further run has a single group. Where a layer was calculated in two cells, and its lone fragment binds more strongly in the wider one than in the narrower, that gain is left out, as is any smaller repulsion."}, "checks_against_measurements": ["This model missed our pass mark against published processes (70% of each outcome right, and temperatures within 50 K, better than guessing their median and 75% in order). So did an earlier version, whose cases guided its changes. It ran at its own doses, on flat faces, and is fitted to no case, but wasn't built blind to any. Growth counted, self-limited or not, at any temperature that the paper tried, unless one foreign solid stayed favoured. The figures are rev-vdW-DF2's. Its new cases are too few for a pass. Of 6 processes that grew the metal, it grew it in 3, but all of those are just old cases with one more dose. In 6 that grew an oxide or a nitride, it grew no metal, but nothing else either. For 7 precursors, its temperatures of decomposition were a mean 219 K from the published ones (42% of the absolute temperature; +162 K with its sign), or 120 K (23%; +40 K) if their carbon can become graphite, against 85 K for guessing their median. Many of the published ones are only upper bounds, and one is disputed. On the old cases, which are no test of the changes, it grew the metal in 19 of the 24 that did (RPBE in 4, and rev-vdW-DF2 in 2 if every adsorbate crowds every other), and wrongly in 3 of the 11 that didn't. It was off by 78 K (16%; +58 K) in 18 lowest reported temperatures of growth, against 47 K for guessing, and by 267 K (50%; +255 K) in 8 of decomposition, or 126 K (24%; +37 K) with graphite, against 86 K. Temperatures outside 50 to 650 °C count as those ends, and without graphite 9 of the 15 precursors didn't decompose below 650 °C. Most of the processes that grew the metal burn the ligands of Ru, Rh or Ir, and none confirms the model's growth from a chloride, or of a silicide or an aluminide.", "Against the tabulated enthalpies of 26 whole reactions of 12 precursors (halides, carbonyls and RuO₄), for each molecule of precursor, the mean absolute error was 1.57 eV (47% of the mean size) in rev-vdW-DF2, 1.59 (47%) in r²SCAN+rVV10, 1.94 (57%) in optB88-vdW and 1.76 (52%) in RPBE. Every one was too far uphill in every method, so the methods' spread doesn't show this error. VASP repeated three of them in all but RPBE, and was a further 0.05 to 0.36 eV uphill (2% to 13% of the error). In rev-vdW-DF2, 93 differences between them of over 0.3 eV (5.1 on average) were 15% off, and 95% had the right sign. So rev-vdW-DF2 missed our pass mark (0.5 eV and 15%). For 3 that burn two precursors' ligands, the mean absolute error was 5.53 eV (8.9% of the mean size) in rev-vdW-DF2, 4.46 (7.1%) in r²SCAN+rVV10, 5.67 (9.1%) in optB88-vdW and 4.88 (7.8%) in RPBE. So rev-vdW-DF2 missed our pass mark (the same).", "Against 15 barriers of small molecules on Ru, Rh, Ir and NiAl, derived from measurements (three are those of functionals that match molecular beams, one of them RPBE), the mean absolute error was 0.41 eV (46% of the mean size) in rev-vdW-DF2, 0.50 (55%) in r²SCAN+rVV10, 0.35 (39%) in optB88-vdW and 0.16 (18%) in RPBE. On average rev-vdW-DF2 put the 7 from the gas 0.56 eV (77%) too low, the 5 splittings on the surface 0.29 eV (31%) too low and the 3 recombinations 0.28 eV (22%) too high. In rev-vdW-DF2, 29 differences between them of over 0.2 eV (0.87 on average) were 58% off, and 86% had the right sign. So rev-vdW-DF2 missed our pass mark (0.2 eV and 25%, with differences under 50% off and 85% right in sign). RPBE met it. Trends between faces are barely tested. No measured case had a halogen, a precursor or a large ligand, or was on Mo or a silicide.", "Against 9 binding energies of H, O and small molecules on Ru, Rh and Ir, derived from measurements, the mean absolute error was 0.33 eV (29% of the mean size) in rev-vdW-DF2, 0.49 (43%) in r²SCAN+rVV10, 0.33 (29%) in optB88-vdW and 0.29 (25%) in RPBE. In rev-vdW-DF2, all of them were too strong. RPBE's error is mostly that of NH₃ and two alkanes, which it binds too weakly or not at all. In rev-vdW-DF2, 7 differences between them of over 0.2 eV (0.61 on average) were 25% off, and 100% had the right sign. So rev-vdW-DF2 missed our pass mark (0.2 eV and 25%, with differences under 50% off and 85% right in sign). Trends between faces are barely tested. No measured case had a halogen, a precursor or a large ligand, or was on Mo or a compound."], "this_network": {"fragments": 106, "steps": {"with a saddle": 150, "with no saddle on their lowest proposed path": 4, "with an estimated top": 3, "dropped, since a fragment of theirs falls apart by itself": 1, "left out for want of a value": 1}, "layers": 17, "left_out": ["Ni(tmeda)Cl2* + H* → Ni(tmeda)Cl* + HCl*"]}, "how_steps_are_given": "Each functional's list is the reaction energy and the barrier (electronic, in eV), and log10 of the rate constant per second at 200, 300 and 400 °C. All are for the bare face, and count from reactants that lie apart, so crowding changes them. A rate is the constant times each reactant's coverage, and a landing's is for one site at its dose's pressure. The bonds and the prefactor are rev-vdW-DF2's, and the prefactor goes with the electronic barrier at 300 °C. The lists of fastest steps rank only scissions, chosen transfers and desorption, and not additions or most other reverse steps, which may be faster.", "cycle": {"simulation": "rev-vdW-DF2's at 75 °C", "outcome": "self-limited growth, off the film's composition, with solid C favoured", "its last cycle's balance for each Ni atom, to two figures, without traces but with side reactions, which an endless supply of gas can make huge": "Ni(tmeda)Cl2(g) + 0.99 [Al(N(CH3)2)3]2(g) → Ni(s) + 2 Al(N(CH3)2)2Cl(g) + 0.99 tmeda(g) + 0.23 HN(CH3)2(g) + 1.8 CH3NCH2(g) + 0.79 H2(g)", "doubt": "For its gases to leave at 75 °C, the model's crowding has to weaken their binding: Al(N(CH3)2)2Cl's by at least 1.1 eV. On a real face they may stay, or react in another way.", "route": "One closed route along that cycle's net flows, for one unit of Ni. Others run beside it, so its net reaction needn't be the balance. On balance this route takes up no H2.", "net": {"reaction": "Ni(tmeda)Cl2(g) + [Al(N(CH3)2)3]2(g) → Ni(s) + 2 Al(N(CH3)2)2Cl(g) + tmeda(g) + 2 CH3NCH2(g) + H2(g)", "electronic energy, and free energy at 200, 300 and 400 °C with each gas at 1 bar, in eV": {"rev-vdW-DF2": [3.18, -0.76, -1.48, -2.19], "r²SCAN+rVV10": [4.34, 0.4, -0.32, -1.03], "optB88-vdW": [3.43, -0.51, -1.22, -1.93], "RPBE": [1.29, -2.65, -3.37, -4.08]}, "agreement": "The functionals agree on the sign at 300 °C, where they differ by up to 3.05 eV, or 191% of its mean size.", "by_other_methods": {"about": "Enthalpy at 298 K, partly from measurement. The gases and the solid's free atoms are in each method, in Gaussians, with rev-vdW-DF2's vibrations. The atoms condense by their elements' measured enthalpies of sublimation (CRC Handbook, 2000), and a compound forms from its elements in rev-vdW-DF2. It has no spin–orbit coupling, whose lowering of a heavy atom would put deposition further downhill. No rate or simulation uses it. Against the tabulated enthalpies of 12 reductions of gaseous halides and oxides by H₂, the mean absolute error was 0.46 eV (20% of the mean size) in ωB97M-V, 0.55 (23%) in ωB97M(2) and 0.35 (15%) in CCSD(T). So ωB97M-V missed our pass mark (0.5 eV and 15%). On the 26 reactions by which the slabs' methods were checked, the mean absolute error was 0.72 eV (21% of the mean size) in ωB97M-V, 0.85 (25%) in ωB97M(2) and 0.32 (9.4%) in CCSD(T). On the 3 that burn ligands, the mean absolute error was 1.68 eV (2.7% of the mean size) in ωB97M-V, 1.68 (2.7%) in ωB97M(2) and 0.32 (2.1%) in CCSD(T) (on the 1 that gave a value). No scored case had Rh or Ir. The double hybrid ωB97M(2) can break down on Ni and Co complexes: it gives 4.0 eV for Ni(CO)4 → Ni + 4 CO, over twice CCSD(T)'s 1.9. No scored case had Co.", "enthalpy_at_25_°C_eV": {"ωB97M-V": 3.75, "ωB97M(2)": 3.95}}}, "doses": [{"dose": "Ni(tmeda)Cl2", "sum": "Ni(tmeda)Cl2(g) → Ni(s) + tmeda(g) + 2 Cl*", "steps": [{"step": "Ni(tmeda)Cl2(g) → Ni(tmeda)Cl2*", "rev-vdW-DF2": [-1.61, 0.0, 3.7, 3.7, 3.6], "r²SCAN+rVV10": [-1.44, 0.0, 3.7, 3.7, 3.6], "optB88-vdW": [-1.77, 0.0, 3.7, 3.7, 3.6], "RPBE": [-0.08, 0.0, 0.3, 0.3, 0.4]}, {"step": "Ni(tmeda)Cl2* → Ni(tmeda)Cl* + Cl*", "note": "In DFT further bonds parted beyond its top.", "rev-vdW-DF2": [-0.97, 10.5, 10.9, 11.2], "r²SCAN+rVV10": [-0.7, 0.26, 10.1, 10.6, 10.9], "optB88-vdW": [-0.89, 0.25, 10.2, 10.7, 11.0], "RPBE": [-0.56, 8.9, 9.6, 10.1], "bonds_at_the_saddle": "Ni–Cl 2.87 Å", "log10_prefactor": 12.9}, {"step": "Ni(tmeda)Cl* → Ni(tmeda)* + Cl*", "note": "Its lowest proposed path had no saddle. Any further barrier is the height of a pose on that path over the lowest one.", "rev-vdW-DF2": [0.12, 0.16, 11.1, 11.4, 11.6], "r²SCAN+rVV10": [0.08, 0.16, 11.0, 11.3, 11.5], "optB88-vdW": [0.15, 0.17, 11.0, 11.3, 11.5], "RPBE": [0.0, 0.13, 11.4, 11.7, 11.8], "log10_prefactor": 12.8}, {"step": "Ni(tmeda)* → Ni* + tmeda*", "note": "Its top is the highest of several saddles.", "rev-vdW-DF2": [0.54, 0.96, 3.0, 4.7, 5.9], "r²SCAN+rVV10": [0.74, 1.11, 1.4, 3.4, 4.8], "optB88-vdW": [0.51, 0.92, 3.4, 5.1, 6.2], "RPBE": [0.83, 1.12, 1.3, 3.3, 4.7], "bonds_at_the_saddle": "Ni–N 2.78 Å", "log10_prefactor": 13.2}, {"step": "tmeda* → tmeda(g)", "rev-vdW-DF2": [1.45, 1.45, 4.5, 7.0, 8.7], "r²SCAN+rVV10": [1.57, 1.57, 3.3, 5.9, 7.8], "optB88-vdW": [1.57, 1.57, 3.2, 5.9, 7.7], "RPBE": [-0.15, 0.0, 13.0, 13.1, 13.1], "log10_prefactor": 19.7}, {"step": "Ni* → Ni(s)", "reaction_energy_eV": {"rev-vdW-DF2": -0.96, "r²SCAN+rVV10": -1.2, "optB88-vdW": -0.92, "RPBE": -0.87}}]}, {"dose": "Al(N(CH3)2)3", "sum": "[Al(N(CH3)2)3]2(g) + 2 Cl* → 2 Al(N(CH3)2)2Cl(g) + 2 CH3NCH2(g) + H2(g)", "steps": [{"step": "[Al(N(CH3)2)3]2(g) → 2 Al(N(CH3)2)3*", "rev-vdW-DF2": [-3.24, 0.0, 4.7, 4.6, 4.3], "r²SCAN+rVV10": [-3.41, 0.0, 4.7, 4.6, 4.5], "optB88-vdW": [-3.35, 0.0, 4.7, 4.6, 4.5], "RPBE": [-0.65, 0.0, -1.6, -4.1, -5.7]}, {"step": "Al(N(CH3)2)3* → Al(N(CH3)2)2* + N(CH3)2*", "times": "2", "rev-vdW-DF2": [0.36, 0.69, 6.1, 7.3, 8.2], "r²SCAN+rVV10": [0.35, 0.75, 5.5, 6.8, 7.8], "optB88-vdW": [0.44, 0.71, 5.8, 7.1, 8.0], "RPBE": [0.41, 0.64, 6.6, 7.7, 8.6], "bonds_at_the_saddle": "Al–N 2.85 Å", "log10_prefactor": 13.4}, {"step": "Al(N(CH3)2)2* + Cl* → Al(N(CH3)2)2Cl*", "times": "2", "rev-vdW-DF2": [-0.74, 0.11, 12.4, 12.5, 12.7], "r²SCAN+rVV10": [-0.65, 0.22, 11.2, 11.6, 11.9], "optB88-vdW": [-0.86, 0.04, 13.0, 13.1, 13.1], "RPBE": [-0.77, 0.0, 13.0, 13.1, 13.1], "bonds_at_the_saddle": "Al–Cl 2.80 Å", "log10_prefactor": 13.5}, {"step": "Al(N(CH3)2)2Cl* → Al(N(CH3)2)2Cl(g)", "times": "2", "rev-vdW-DF2": [2.66, 2.66, -7.7, -3.0, 0.3], "r²SCAN+rVV10": [2.87, 2.87, -9.9, -4.7, -1.2], "optB88-vdW": [2.78, 2.78, -9.0, -4.0, -0.5], "RPBE": [1.04, 1.04, 9.6, 11.4, 12.5], "log10_prefactor": 20.5}, {"step": "N(CH3)2* → CH3NCH2* + H*", "times": "2", "rev-vdW-DF2": [0.19, 0.82, 5.2, 6.5, 7.4], "r²SCAN+rVV10": [0.04, 0.73, 6.2, 7.3, 8.1], "optB88-vdW": [0.27, 0.93, 4.0, 5.5, 6.6], "RPBE": [0.99, 3.4, 5.0, 6.2], "bonds_at_the_saddle": "C–H 1.56 Å", "log10_prefactor": 13.7}, {"step": "CH3NCH2* → CH3NCH2(g)", "times": "2", "rev-vdW-DF2": [1.15, 1.15, 6.4, 8.4, 9.7], "r²SCAN+rVV10": [1.3, 1.3, 4.7, 7.0, 8.6], "optB88-vdW": [1.18, 1.18, 6.0, 8.1, 9.5], "RPBE": [0.16, 0.16, 13.0, 13.1, 13.1], "log10_prefactor": 18.4}, {"step": "2 H* → H2*", "note": "Its top is the highest of several saddles.", "rev-vdW-DF2": [0.57, 0.78, 5.4, 6.9, 7.9], "r²SCAN+rVV10": [0.86, 0.87, 4.4, 6.1, 7.3], "optB88-vdW": [0.44, 0.78, 5.5, 7.0, 8.0], "RPBE": [0.36, 0.74, 5.8, 7.3, 8.3], "bonds_at_the_saddle": "H–H 1.26 Å", "log10_prefactor": 13.8}, {"step": "H2* → H2(g)", "rev-vdW-DF2": [0.04, 0.04, 11.8, 11.7, 11.6], "r²SCAN+rVV10": [0.04, 0.04, 11.8, 11.7, 11.6], "optB88-vdW": [0.05, 0.05, 11.6, 11.6, 11.5], "RPBE": [-0.01, 0.0, 12.3, 12.1, 11.9], "log10_prefactor": 12.0}]}]}, "competing_reactions": {"fastest_steps_of_each_reactant_and_ligand": {"Ni(tmeda)Cl2*": [{"step": "Ni(tmeda)Cl2* + Al* → Ni(tmeda)Cl* + AlCl*", "rev-vdW-DF2": [-2.05, 0.13, 11.3, 11.5, 11.7], "r²SCAN+rVV10": [-1.9, 0.27, 9.8, 10.3, 10.7], "optB88-vdW": [-1.98, 0.1, 11.5, 11.7, 11.9], "RPBE": [-1.99, 0.02, 12.5, 12.5, 12.5], "bonds_at_the_saddle": "Ni–Cl 2.33 Å, Cl–Al 2.71 Å", "log10_prefactor": 12.7}, {"step": "Ni(tmeda)Cl2* + Al(N(CH3)2)2* → Ni(tmeda)Cl* + Al(N(CH3)2)2Cl*", "note": "Its lowest proposed path had no saddle. Any further barrier is the height of a pose on that path over the lowest one.", "rev-vdW-DF2": [-1.71, 10.7, 11.3, 11.7], "r²SCAN+rVV10": [-1.35, 0.35, 10.0, 10.7, 11.2], "optB88-vdW": [-1.74, 0.21, 11.5, 12.0, 12.3], "RPBE": [-1.33, 0.4, 9.4, 10.2, 10.8], "log10_prefactor": 13.8}, {"step": "Ni(tmeda)Cl2* → Ni(tmeda)Cl* + Cl*", "values": "as above"}, {"step": "Ni(tmeda)Cl2* → Ni(tmeda)Cl2(g)", "rev-vdW-DF2": [1.61, 1.61, 0.1, 2.9, 4.9], "r²SCAN+rVV10": [1.44, 1.44, 1.9, 4.4, 6.2], "optB88-vdW": [1.77, 1.77, -1.5, 1.6, 3.8], "RPBE": [0.08, 0.08, 13.0, 13.1, 13.1], "log10_prefactor": 17.1}], "Al(N(CH3)2)3*": [{"step": "Ni(tmeda)Cl2* + Al(N(CH3)2)3* → Al(N(CH3)2)3Cl* + Ni(tmeda)Cl*", "note": "Its top isn't a converged saddle, but is held where a learned potential's was.", "rev-vdW-DF2": [-0.85, 0.42, 7.6, 8.4, 8.9], "r²SCAN+rVV10": [-0.43, 0.77, 3.9, 5.3, 6.3], "optB88-vdW": [-0.84, 0.36, 8.3, 9.0, 9.4], "RPBE": [-0.24, 0.94, 2.1, 3.8, 5.1], "log10_prefactor": 12.1}, {"step": "Al(N(CH3)2)3* → Al(N(CH3)2)2* + N(CH3)2*", "values": "as above"}, {"step": "Al(N(CH3)2)3* → Al(N(CH3)2)3(g)", "rev-vdW-DF2": [2.57, 2.57, -7.3, -2.6, 0.6], "r²SCAN+rVV10": [2.76, 2.76, -9.3, -4.3, -0.9], "optB88-vdW": [2.69, 2.69, -8.6, -3.7, -0.4], "RPBE": [0.75, 0.75, 12.1, 13.1, 13.1], "log10_prefactor": 19.9}], "H2*": [{"step": "H2* → H2(g)", "values": "as above"}, {"step": "H2* → 2 H*", "note": "Its top is the highest of several saddles.", "rev-vdW-DF2": [-0.57, 0.21, 8.8, 9.0, 9.2], "r²SCAN+rVV10": [-0.86, 0.01, 10.9, 10.8, 10.7], "optB88-vdW": [-0.44, 0.33, 7.5, 8.0, 8.3], "RPBE": [-0.36, 0.38, 6.9, 7.5, 7.9], "bonds_at_the_saddle": "H–H 1.26 Å", "log10_prefactor": 10.9}, {"step": "H2* + Cl* → HCl* + H*", "note": "Its top is the highest of several saddles.", "rev-vdW-DF2": [0.55, 0.84, 2.3, 3.7, 4.6], "r²SCAN+rVV10": [0.53, 0.85, 2.2, 3.6, 4.5], "optB88-vdW": [0.62, 0.93, 1.4, 2.9, 4.0], "RPBE": [0.39, 0.82, 2.6, 3.9, 4.8], "bonds_at_the_saddle": "H–H 1.41 Å, H–Cl 1.43 Å", "log10_prefactor": 11.1}], "tmeda*": [{"step": "tmeda* → tmeda(g)", "values": "as above"}, {"step": "tmeda* → CH3N(CH3)CH2CHN(CH3)CH3* + H*", "rev-vdW-DF2": [0.24, 1.18, 2.1, 4.1, 5.5], "r²SCAN+rVV10": [0.08, 1.14, 2.6, 4.5, 5.8], "optB88-vdW": [0.34, 1.29, 0.9, 3.1, 4.6], "RPBE": [0.49, 1.33, 0.5, 2.7, 4.3], "bonds_at_the_saddle": "C–H 1.50 Å", "log10_prefactor": 14.4}, {"step": "tmeda* → CH3N(CH2)CH2CH2N(CH3)CH3* + H*", "rev-vdW-DF2": [0.41, 1.27, 0.7, 2.9, 4.4], "r²SCAN+rVV10": [0.26, 1.21, 1.4, 3.4, 4.8], "optB88-vdW": [0.51, 1.39, -0.5, 1.8, 3.5], "RPBE": [0.63, 1.46, -1.2, 1.2, 3.0], "bonds_at_the_saddle": "C–H 1.54 Å", "log10_prefactor": 14.0}], "N(CH3)2*": [{"step": "N(CH3)2* → CH3NCH2* + H*", "values": "as above"}]}, "the_precursor_alone": {"about": "One dose and purge of the precursor on the clean face at 400 °C, in rev-vdW-DF2's simulation.", "gases_given_off_less_taken_up_per_nm2": {"H2(g)": 13, "Ni(tmeda)Cl2(g)": -8.5, "HCl(g)": 7.1, "tmeda(g)": 5.5, "C2H2(g)": 4.2, "AlCl3(g)": 3.2, "HCN(g)": 0.035}, "left_on_each_nm2": {"NCHCHN*": 2.8, "C2*": 1.8, "Ni*": 1.6, "Cl*": 0.36, "N*": 0.31}, "one_of_its_routes": "Ni(tmeda)Cl2(g) → Ni* + 5/6 tmeda(g) + 1/6 NCHCHN* + 1/6 C2H2(g) + 2 HCl(g) + 1/6 C2*", "steps": [{"step": "Ni(tmeda)Cl2(g) → Ni(tmeda)Cl2*", "values": "as above"}, {"step": "Ni(tmeda)Cl2* → Ni(tmeda)Cl* + Cl*", "values": "as above"}, {"step": "Ni(tmeda)Cl* → Ni(tmeda)* + Cl*", "times": "1/6", "values": "as above"}, {"step": "Ni(tmeda)Cl* → NiCl* + tmeda*", "times": "5/6", "rev-vdW-DF2": [0.26, 0.62, 7.2, 8.3, 9.1], "r²SCAN+rVV10": [0.41, 0.79, 5.4, 6.8, 7.8], "optB88-vdW": [0.24, 0.56, 7.8, 8.8, 9.5], "RPBE": [0.32, 0.53, 8.1, 9.1, 9.7], "bonds_at_the_saddle": "Ni–N 2.96 Å", "log10_prefactor": 13.7}, {"step": "Ni(tmeda)* → Ni(CH3N(CH2)CH2CH2N(CH3)CH3)* + H*", "times": "1/6", "rev-vdW-DF2": [0.43, 0.95, 4.7, 6.2, 7.2], "r²SCAN+rVV10": [0.96, 4.6, 6.1, 7.1], "optB88-vdW": [0.46, 1.05, 3.6, 5.3, 6.5], "RPBE": [0.69, 1.02, 3.9, 5.5, 6.7], "bonds_at_the_saddle": "C–H 1.53 Å", "log10_prefactor": 14.5}, {"step": "Ni(CH3N(CH2)CH2CH2N(CH3)CH3)* → Ni* + CH3N(CH2)CH2CH2N(CH3)CH3*", "times": "1/6", "note": "Its top is the highest of several saddles.", "rev-vdW-DF2": [0.52, 0.85, 4.0, 5.5, 6.6], "r²SCAN+rVV10": [0.63, 0.94, 2.9, 4.6, 5.8], "optB88-vdW": [0.56, 0.89, 3.5, 5.1, 6.2], "RPBE": [0.77, 1.12, 1.1, 3.1, 4.5], "bonds_at_the_saddle": "Ni–N 2.62 Å", "log10_prefactor": 12.9}, {"step": "CH3N(CH2)CH2CH2N(CH3)CH3* → CH3N(CH)CH2CH2N(CH3)CH3* + H*", "times": "1/6", "rev-vdW-DF2": [0.18, 0.7, 7.1, 8.1, 8.8], "r²SCAN+rVV10": [0.08, 0.67, 7.3, 8.3, 9.0], "optB88-vdW": [0.22, 0.74, 6.6, 7.7, 8.5], "RPBE": [0.36, 0.88, 5.1, 6.5, 7.5], "bonds_at_the_saddle": "C–H 1.77 Å", "log10_prefactor": 14.2}, {"step": "tmeda* → tmeda(g)", "times": "5/6", "values": "as above"}, {"step": "CH3N(CH)CH2CH2N(CH3)CH3* → CH3N(C)CH2CH2N(CH3)CH3* + H*", "times": "1/6", "rev-vdW-DF2": [-0.06, 0.76, 6.9, 8.2, 9.1], "r²SCAN+rVV10": [-0.17, 0.72, 7.3, 8.5, 9.4], "optB88-vdW": [0.05, 0.88, 5.7, 7.1, 8.2], "RPBE": [-0.25, 0.54, 9.2, 10.1, 10.7], "bonds_at_the_saddle": "C–H 1.47 Å", "log10_prefactor": 14.8}, {"step": "CH3N(C)CH2CH2N(CH3)CH3* → CH3N(C)CH2CH2N(CH2)CH3* + H*", "times": "1/6", "rev-vdW-DF2": [0.54, 1.41, -0.8, 1.5, 3.2], "r²SCAN+rVV10": [0.4, 1.36, -0.3, 2.0, 3.6], "optB88-vdW": [0.65, 1.54, -2.1, 0.5, 2.3], "RPBE": [0.76, 1.69, -3.7, -0.9, 1.2], "bonds_at_the_saddle": "C–H 1.52 Å", "log10_prefactor": 14.0}, {"step": "CH3N(C)CH2CH2N(CH2)CH3* → CH3N(C)CH2CH2N(CH)CH3* + H*", "times": "1/6", "rev-vdW-DF2": [0.16, 0.75, 6.0, 7.2, 8.0], "r²SCAN+rVV10": [0.03, 0.71, 6.3, 7.5, 8.2], "optB88-vdW": [0.21, 0.79, 5.5, 6.8, 7.7], "RPBE": [0.31, 0.9, 4.3, 5.8, 6.8], "bonds_at_the_saddle": "C–H 1.75 Å", "log10_prefactor": 13.7}, {"step": "CH3N(C)CH2CH2N(CH)CH3* → CH3N(C)CH2CH2NCH3* + CH*", "times": "1/6", "rev-vdW-DF2": [-0.08, 0.72, 6.4, 7.6, 8.5], "r²SCAN+rVV10": [-0.14, 0.75, 6.1, 7.4, 8.3], "optB88-vdW": [-0.1, 0.72, 6.3, 7.6, 8.5], "RPBE": [-0.05, 0.63, 7.4, 8.4, 9.2], "bonds_at_the_saddle": "N–C 2.14 Å", "log10_prefactor": 13.9}, {"step": "CH3N(C)CH2CH2NCH3* → CH3N(C)CH2CH2NCH2* + H*", "times": "1/6", "rev-vdW-DF2": [0.03, 0.84, 5.0, 6.3, 7.3], "r²SCAN+rVV10": [-0.13, 0.76, 5.9, 7.1, 7.9], "optB88-vdW": [0.12, 0.95, 3.8, 5.4, 6.4], "RPBE": [0.17, 0.95, 3.8, 5.3, 6.4], "bonds_at_the_saddle": "C–H 1.57 Å", "log10_prefactor": 13.7}, {"step": "CH3N(C)CH2CH2NCH2* → CH3N(C)CH2CH2NCH* + H*", "times": "1/6", "rev-vdW-DF2": [-0.04, 0.53, 8.8, 9.6, 10.1], "r²SCAN+rVV10": [-0.16, 0.47, 9.3, 10.0, 10.5], "optB88-vdW": [0.04, 0.6, 8.0, 8.9, 9.5], "RPBE": [0.03, 0.63, 7.7, 8.7, 9.4], "bonds_at_the_saddle": "C–H 1.60 Å", "log10_prefactor": 14.2}, {"step": "CH3N(C)CH2CH2NCH* → CH3N(C)CH2CH2N* + CH*", "times": "1/6", "rev-vdW-DF2": [-0.28, 0.99, 3.1, 4.9, 6.1], "r²SCAN+rVV10": [-0.3, 1.0, 2.9, 4.7, 6.0], "optB88-vdW": [0.97, 3.2, 5.0, 6.2], "RPBE": [-0.26, 1.04, 2.5, 4.4, 5.7], "bonds_at_the_saddle": "N–C 1.88 Å", "log10_prefactor": 13.5}, {"step": "CH3N(C)CH2CH2N* → CH3NCH2CH2N* + C*", "times": "1/6", "rev-vdW-DF2": [0.14, 1.17, 0.7, 2.8, 4.3], "r²SCAN+rVV10": [0.02, 1.23, 0.0, 2.2, 3.8], "optB88-vdW": [0.05, 1.05, 1.9, 3.8, 5.1], "RPBE": [0.38, 1.3, -0.6, 1.7, 3.3], "bonds_at_the_saddle": "C–N 2.09 Å", "log10_prefactor": 13.1}, {"step": "CH3NCH2CH2N* → CH2NCH2CH2N* + H*", "times": "1/6", "rev-vdW-DF2": [0.28, 1.12, 3.0, 4.9, 6.2], "r²SCAN+rVV10": [0.18, 1.17, 2.5, 4.5, 5.8], "optB88-vdW": [0.32, 1.17, 2.5, 4.4, 5.8], "RPBE": [0.44, 1.12, 3.0, 4.8, 6.2], "bonds_at_the_saddle": "C–H 1.79 Å", "log10_prefactor": 14.7}, {"step": "CH2NCH2CH2N* → CHNCH2CH2N* + H*", "times": "1/6", "rev-vdW-DF2": [-0.02, 0.82, 6.0, 7.3, 8.3], "r²SCAN+rVV10": [-0.14, 0.81, 6.1, 7.4, 8.3], "optB88-vdW": [0.05, 0.86, 5.6, 7.0, 8.0], "RPBE": [0.04, 0.82, 6.0, 7.3, 8.2], "bonds_at_the_saddle": "C–H 1.44 Å", "log10_prefactor": 14.5}, {"step": "CHNCH2CH2N* → NCH2CH2N* + CH*", "times": "1/6", "rev-vdW-DF2": [-0.17, 1.04, 2.9, 4.8, 6.1], "r²SCAN+rVV10": [1.04, 2.9, 4.8, 6.1], "optB88-vdW": [-0.2, 1.08, 2.5, 4.4, 5.8], "RPBE": [-0.17, 1.1, 2.3, 4.3, 5.6], "bonds_at_the_saddle": "C–N 1.88 Å", "log10_prefactor": 13.9}, {"step": "NCH2CH2N* → NCH2CHN* + H*", "times": "1/6", "rev-vdW-DF2": [0.36, 0.92, 4.9, 6.3, 7.3], "r²SCAN+rVV10": [0.26, 0.89, 5.2, 6.6, 7.6], "optB88-vdW": [0.43, 0.98, 4.2, 5.7, 6.9], "RPBE": [0.51, 1.06, 3.4, 5.1, 6.3], "bonds_at_the_saddle": "C–H 1.63 Å", "log10_prefactor": 14.4}, {"step": "NCH2CHN* → NCHCHN* + H*", "times": "1/6", "rev-vdW-DF2": [-0.08, 0.92, 4.7, 6.2, 7.3], "r²SCAN+rVV10": [-0.12, 0.88, 5.1, 6.6, 7.6], "optB88-vdW": [-0.06, 1.01, 3.8, 5.5, 6.6], "RPBE": [-0.1, 1.02, 3.7, 5.4, 6.5], "bonds_at_the_saddle": "C–H 1.54 Å", "log10_prefactor": 14.3}, {"step": "NiCl* → Ni* + Cl*", "times": "5/6", "rev-vdW-DF2": [0.4, 0.44, 8.0, 8.8, 9.4], "r²SCAN+rVV10": [0.41, 0.49, 7.5, 8.4, 9.0], "optB88-vdW": [0.42, 0.44, 8.0, 8.8, 9.4], "RPBE": [0.51, 0.51, 7.4, 8.3, 9.0], "bonds_at_the_saddle": "Ni–Cl 3.06 Å", "log10_prefactor": 12.7}, {"step": "2 CH* → C2H2*", "times": "1/6", "rev-vdW-DF2": [-0.52, 0.97, 2.6, 4.4, 5.7], "r²SCAN+rVV10": [-0.52, 1.05, 1.7, 3.7, 5.1], "optB88-vdW": [-0.5, 0.96, 2.7, 4.5, 5.8], "RPBE": [-0.55, 0.98, 2.5, 4.3, 5.6], "bonds_at_the_saddle": "C–C 2.20 Å", "log10_prefactor": 13.0}, {"step": "C2H2* → C2H2(g)", "times": "1/6", "rev-vdW-DF2": [2.15, 2.15, -5.3, -1.4, 1.3], "r²SCAN+rVV10": [2.46, 2.46, -8.5, -4.1, -1.0], "optB88-vdW": [2.06, 2.06, -4.3, -0.6, 2.0], "RPBE": [1.46, 1.46, 2.0, 4.6, 6.5], "log10_prefactor": 17.5}, {"step": "CH* + C* → CHC*", "times": "1/6", "rev-vdW-DF2": [-0.31, 1.16, 0.8, 2.9, 4.4], "r²SCAN+rVV10": [1.27, -0.4, 2.0, 3.7], "optB88-vdW": [-0.31, 1.13, 1.1, 3.2, 4.7], "RPBE": [-0.33, 1.18, 0.6, 2.8, 4.3], "bonds_at_the_saddle": "C–C 2.28 Å", "log10_prefactor": 13.1}, {"step": "CHC* → C2* + H*", "times": "1/6", "rev-vdW-DF2": [0.31, 1.29, 0.7, 2.9, 4.4], "r²SCAN+rVV10": [1.29, 0.6, 2.8, 4.4], "optB88-vdW": [0.3, 1.3, 0.5, 2.7, 4.3], "RPBE": [0.36, 1.33, 0.2, 2.5, 4.1], "bonds_at_the_saddle": "C–H 1.44 Å", "log10_prefactor": 14.2}, {"step": "Cl* + H* → HCl*", "times": "2", "rev-vdW-DF2": [1.12, 1.27, 1.0, 3.3, 4.9], "r²SCAN+rVV10": [1.4, 1.53, -1.8, 1.0, 3.0], "optB88-vdW": [1.07, 1.26, 1.1, 3.4, 5.0], "RPBE": [0.75, 1.06, 3.2, 5.1, 6.5], "bonds_at_the_saddle": "Cl–H 1.49 Å", "log10_prefactor": 14.4}, {"step": "HCl* → HCl(g)", "times": "2", "rev-vdW-DF2": [11.6, 11.9, 12.1], "r²SCAN+rVV10": [0.24, 0.24, 11.6, 11.9, 12.1], "optB88-vdW": [0.27, 0.27, 11.2, 11.6, 11.9], "RPBE": [0.0, 0.0, 13.0, 13.1, 13.1], "log10_prefactor": 14.0}]}, "by_thermodynamics": {"about": "Each reactant's most favourable overall reaction by itself or with the film, whatever its rate, among the calculated solids and this network's gases, by rev-vdW-DF2's free energy at 300 °C.", "Ni(tmeda)Cl2": {"reaction": "49/6 NiAl(s) + Ni(tmeda)Cl2(g) → 11/6 Ni5Al3(s) + 2/3 AlCl3(s) + 2 AlN(s) + 2 C(s) + 4 CH4(g)", "electronic energy, and free energy at 200, 300 and 400 °C with each gas at 1 bar, in eV": {"rev-vdW-DF2": [-8.1, -10.18, -10.52, -10.87], "r²SCAN+rVV10": [-7.66, -9.73, -10.08, -10.42], "optB88-vdW": [-8.83, -10.91, -11.26, -11.6], "RPBE": [-7.1, -9.17, -9.52, -9.86]}, "agreement": "The functionals agree on the sign at 300 °C, where they differ by up to 1.74 eV, or 17% of its mean size."}, "Al(N(CH3)2)3": {"reaction": "10 NiAl(s) + [Al(N(CH3)2)3]2(g) → 2 Ni5Al3(s) + 6 AlN(s) + 3 C(s) + 9 CH4(g)", "electronic energy, and free energy at 200, 300 and 400 °C with each gas at 1 bar, in eV": {"rev-vdW-DF2": [-14.63, -19.82, -20.74, -21.63], "r²SCAN+rVV10": [-15.45, -20.65, -21.56, -22.46], "optB88-vdW": [-15.64, -20.83, -21.74, -22.64], "RPBE": [-13.9, -19.09, -20.0, -20.9]}, "agreement": "The functionals agree on the sign at 300 °C, where they differ by up to 1.74 eV, or 8% of its mean size."}, "H2": "none"}, "decomposition_in_the_gas": {"method": "Single points in Gaussian bases in our DFT code, on PBE0-D3(BJ) structures, for the single steps that a search with the learned potential OrbMol-v2 found likeliest. Saddles have transition-state theory's rates, and bonds that break without one a ceiling, from rejoining at every collision. The rates are for 10 Pa of the vapour in 100 Pa of N2, and are forward ones alone, so less is lost where the products rejoin. Surfaces, chains and routes of several steps aren't counted, and can be far faster. Against 5 measured rates of silanes' and aluminium alkyls' eliminations at high pressure, the rates were off by a mean factor of 18.1 in ωB97M-V, 19.8 in PBE0-D3(BJ) and 86.0 in r²SCAN-D4. As free-energy barriers, in ωB97M-V, 8 differences between them of over 0.2 eV (0.68 on average) were 29% off, and 100% had the right sign. So ωB97M-V missed our pass mark (tenfold, with differences under 50% off and 85% right in sign). No transition metal's rate was checked, nor the slowing at low pressure. These rates aren't in the simulation.", "Ni(tmeda)Cl2": {"fastest_at_400_°C": "Ni(tmeda)Cl2 → NiCl2 + tmeda", "doubts": ["Some of these results are doubtful; see the notes after them."], "log10 of a ceiling on the calculated channels' forward rate per second at 200, 300 and 400 °C": {"ωB97M-V": [-6.5, -2.2, 0.9], "PBE0-D3(BJ)": [-5.7, -1.5, 1.4], "r²SCAN-D4": [-5.7, -1.4, 1.5], "ωB97M(2)": [-7.6, -3.0, 0.1], "CCSD(T)": [-9.4, -4.5, -1.1]}, "notes_on_the_results": {"doubts": ["ωB97M-V's energy of Ni(tmeda)Cl2 → NiCl2 + tmeda is 26 kJ/mol below CCSD(T)'s 269 (both electronic), so the main value is unsure."]}}, "Al(N(CH3)2)3": {"fastest_at_400_°C": "Al(N(CH3)2)3 → AlH(N(CH3)2)2 + CH3NCH2", "doubts": ["These are the rates of the route through single Al(N(CH3)2)3 alone, and neither the vapour's rate nor a ceiling on it: at 300 °C it's mostly oligomers, which may decompose far faster by themselves.", "Some of these results are doubtful; see the notes after them."], "log10 of the calculated channels' forward rate per second at 200, 300 and 400 °C": {"ωB97M-V": [-10.5, -5.0, -1.2], "PBE0-D3(BJ)": [-9.6, -4.3, -0.5], "r²SCAN-D4": [-8.3, -3.2, 0.4], "ωB97M(2)": [-10.5, -5.0, -1.2], "CCSD(T)": [-10.8, -5.3, -1.4]}, "notes_on_the_results": {"doubts": ["The splitting of Al2(N(CH3)2)6 isn't counted as decomposition. In ωB97M-V, under 0.1% of the formula units in 10 Pa are single Al(N(CH3)2)3 at 100 °C, and 16.8% at 400 °C. The total lacks their reactions with each other, and the oligomers' own channels."]}}, "H2": {"fastest_at_400_°C": "H2 → 2 H", "log10 of a ceiling on the calculated channels' forward rate per second at 200, 300 and 400 °C": {"ωB97M-V": [-39.8, -31.6, -25.8], "PBE0-D3(BJ)": [-38.0, -30.1, -24.5], "r²SCAN-D4": [-39.4, -31.3, -25.6], "ωB97M(2)": [-39.8, -31.6, -25.8], "CCSD(T)": [-40.2, -31.9, -26.1]}}}}, "simulated_growth": {"about": "Simulated every 25 °C. Growth is the metal's atoms a nm² in the last cycle, and counts from 0.15. It's unlimited, as in chemical vapour deposition, if it's over 30 or if a dose of the precursor by itself still deposits over a quarter as much after 200 to 1,900 s of it, on the shared steps, which lack any traps or routes that this cycle's add. That deposit may then still be changing, by tenfold or more. What one reactant deposits otherwise is named at about that share, and etching is a net loss of the metal. Such rates assume an endless supply of gas. Self-limited growth needn't be saturated, since the cycle may clear the residues that stop a reactant by itself. A window is where growth is self-limited, the metal's share of the deposit is within 9 at.% of the film's, the precursor doesn't go on depositing with its residues, and no foreign solid is named. One is named only if it's favoured at the end of every dose (in unlimited growth, of the precursor's), among the elements and the incomplete set of compounds, nearly all binary, that were calculated. The face also has to hold over one atom a nm² of each of its foreign elements, even if only in whole ligands, so a solid may be favoured within a window too. Of several, the one that gains most for each of its atoms is named, though another may be more stable. Where the cycles swing, and no solid passes that test in all of them, one that passes it in over half of them is named. All four functionals put every checked deposition from a halide, a carbonyl or RuO4 too far uphill, by about half of its enthalpy's mean size, so a lack of growth, or etching, may be false even where they agree.", "doubt": "The precursor's carbon has no sink in the model's main runs, so any that stays shuts the face, and limits the growth by assumption. A lack of deposition by the precursor alone, or a window's upper end, is therefore no sign that it's stable. In the other limit, if its carbon can also become graphite with no barrier, which may be too easy, the precursor alone first goes on depositing at 425 °C in rev-vdW-DF2. Only bare C atoms and chains become graphite, so any other fragments can jam the face, and delay that by over 100 K. Each functional takes free Ni(tmeda)Cl2 at its own lowest spin, with 0 unpaired electrons in rev-vdW-DF2, but 2 in r²SCAN+rVV10 and 2 in RPBE. On the face they all began from rev-vdW-DF2's spin, so one that favours another may bind it too weakly, by up to several tenths of an eV. At 375 °C in r²SCAN+rVV10; 325 to 350 °C in optB88-vdW the cycles don't settle, but swing, and their mean is given. Such swings need the model's uniform layer, and may not be real. In rev-vdW-DF2 at 350 to 400 °C a dose converts or removes nearly all of the main solid in the one layer within reach, so with a deeper reach it might go on.", "rev-vdW-DF2": {"outcomes": {"50 to 100 °C": "self-limited growth, off the film's composition, with solid C favoured", "125 to 200 °C": "no growth of NiAl, with solid C favoured", "225 to 250 °C": "no growth of NiAl, with solid C favoured; the co-reactant by itself, from the clean face, goes on depositing its own metal", "275 to 300 °C": "no growth of NiAl, with solid AlN favoured; the co-reactant by itself, from the clean face, goes on depositing its own metal", "325 °C": "growth, off the film's composition, with solid AlN favoured; the co-reactant by itself, from the clean face, goes on depositing its own metal", "350 to 375 °C": "the cycles deposit an excess of the co-reactant's metal, off the film's composition, with solid AlN favoured; a dose converts or removes nearly all of the main solid within reach, so the amounts may depend on that assumed depth; the co-reactant by itself, from the clean face, goes on depositing its own metal", "400 to 575 °C": "the cycles deposit an excess of the co-reactant's metal, off the film's composition; a dose converts or removes nearly all of the main solid within reach, so the amounts may depend on that assumed depth; the co-reactant by itself, from the clean face, goes on depositing its own metal", "600 to 650 °C": "the cycles deposit an excess of the co-reactant's metal, off the film's composition; the co-reactant by itself, from the clean face, goes on depositing its own metal"}, "°C": [100, 150, 200, 250, 300, 350, 400], "Ni in a cycle": [0.35, 0, 0, 0, 0.11, 2.4, 6.5], "Al in a cycle": [0, 0, 0, 0, 0.91, 62, 720], "Ni from the precursor alone, with no sink for its carbon": [0, 0, 0.018, 0, 0.011, 0, 0], "Ni from the precursor alone, if its residues can form solids, and its carbon graphite, with no barrier": [0, 0, 0.019, 0.007, 0.014, 0, 0.014], "atoms from Al(N(CH3)2)3 alone, in one dose after a long exposure of the clean face": [0, 0, 0.037, 1.2, 19, 190, 1200], "still_changing_in_the_last_cycle": "125 °C", "earlier_cycles_that_did_grow_where_the_last_doesn't,_if_ten_or_more": {"125 °C": 67, "150 °C": 18, "175 °C": 12, "200 °C": 14, "225 °C": 10}, "where_the_layer_swings_from_cycle_to_cycle_so_that_the_last_ones'_mean_is_given": "450 to 575 °C", "C left in broken ligands by its first dose": [0.74, 0.93, 1.0, 2.8, 5.7, 6.2, 9.1]}, "r²SCAN+rVV10": {"outcomes": {"50 °C": "no growth of NiAl, with solid AlN favoured", "75 °C": "no growth of NiAl, with solid C favoured", "100 °C": "self-limited growth, off the film's composition, with solid C favoured", "125 to 150 °C": "no growth of NiAl, with solid C favoured", "175 to 300 °C": "no growth of NiAl, with solid AlN favoured", "325 to 350 °C": "self-limited growth, with solid AlN favoured", "375 to 500 °C": "growth, off the film's composition; a dose converts or removes nearly all of the main solid within reach, so the amounts may depend on that assumed depth; the co-reactant by itself, from the clean face, goes on depositing its own metal", "525 to 550 °C": "growth, off the film's composition; the co-reactant by itself, from the clean face, goes on depositing its own metal", "575 to 600 °C": "the cycles deposit an excess of the co-reactant's metal, off the film's composition; a dose converts or removes nearly all of the main solid within reach, so the amounts may depend on that assumed depth; the co-reactant by itself, from the clean face, goes on depositing its own metal", "625 to 650 °C": "the cycles deposit an excess of the co-reactant's metal, off the film's composition; the co-reactant by itself, from the clean face, goes on depositing its own metal"}, "°C": [100, 150, 200, 250, 300, 350, 400], "Ni in a cycle": [0.2, 0, 0, 0, 0.043, 2.9, 3.1], "Al in a cycle": [0, 0, 0, 0, 0.63, 4.1, 5.7], "Ni from the precursor alone, with no sink for its carbon": [0, 0, 0.0087, 0, 0, 0, 0], "Ni from the precursor alone, if its residues can form solids, and its carbon graphite, with no barrier": [0, 0, 0.013, 0, 0, 0.0097, 0.019], "atoms from Al(N(CH3)2)3 alone, in one dose after a long exposure of the clean face": [0, 0, 0.0055, 0.019, 0.041, 0.58, 5.5], "still_changing_in_the_last_cycle": "100 to 125 °C", "earlier_cycles_that_did_grow_where_the_last_doesn't,_if_ten_or_more": {"125 °C": 34, "150 °C": 11, "175 °C": 10, "275 °C": 12, "300 °C": 39}, "where_the_layer_swings_from_cycle_to_cycle_so_that_the_last_ones'_mean_is_given": "375 to 600 °C", "C left in broken ligands by its first dose": [1.5, 3.6, 5.0, 5.9, 10, 11, 11], "at_75_°C_where_the_cycles_give_no_growth": {"left_on_each_nm2": {"Al(N(CH3)2)2Cl*": 1.6, "Ni(tmeda)*": 1.3, "CH3N(C)CH2CH2N(CH3)CH3*": 0.62, "Al(N(CH3)2)Cl*": 0.41}, "most_limiting_step": "Ni(tmeda)* → Ni* + tmeda*, in the dose and purge of H2. Its barrier on the bare face is 1.11 eV. Made ten times faster both ways, it raises the growth a few cycles later from 0.1 to 0.5, the most of 12 tried that pile up no residue. Over the last 20 of 200 more cycles the mean growth is 0.53 with that haste, and 0.1 without. It makes a bare adatom, which real growth may not need."}}, "optB88-vdW": {"outcomes": {"50 to 150 °C": "self-limited growth, off the film's composition, with solid C favoured", "175 °C": "self-limited growth, with solid C favoured; a dose converts or removes nearly all of the main solid within reach, so the amounts may depend on that assumed depth", "200 to 250 °C": "no growth of NiAl, with solid C favoured", "275 °C": "no growth of NiAl, with solid C favoured; the co-reactant by itself, from the clean face, goes on depositing its own metal", "300 °C": "no growth of NiAl, with solid AlN favoured; the co-reactant by itself, from the clean face, goes on depositing its own metal", "325 °C": "growth, off the film's composition, with solid AlN favoured; a dose converts or removes nearly all of the main solid within reach, so the amounts may depend on that assumed depth; the co-reactant by itself, from the clean face, goes on depositing its own metal", "350 °C": "growth, off the film's composition, with solid AlN favoured; the co-reactant by itself, from the clean face, goes on depositing its own metal", "375 °C": "growth, off the film's composition, with solid AlN favoured; a dose converts or removes nearly all of the main solid within reach, so the amounts may depend on that assumed depth; the co-reactant by itself, from the clean face, goes on depositing its own metal", "400 to 425 °C": "the cycles deposit an excess of the co-reactant's metal, off the film's composition, with solid AlN favoured; a dose converts or removes nearly all of the main solid within reach, so the amounts may depend on that assumed depth; the co-reactant by itself, from the clean face, goes on depositing its own metal", "450 to 650 °C": "the cycles deposit an excess of the co-reactant's metal, off the film's composition; a dose converts or removes nearly all of the main solid within reach, so the amounts may depend on that assumed depth; the co-reactant by itself, from the clean face, goes on depositing its own metal"}, "°C": [100, 150, 200, 250, 300, 350, 400], "Ni in a cycle": [0.58, 3.0, 0, 0, 0.024, 0.78, 11], "Al in a cycle": [0, 0.6, 0, 0, 0.25, 4.4, 47], "Ni from the precursor alone, with no sink for its carbon": [0, 0.0064, 0, 0, 0.0067, 0, 0], "Ni from the precursor alone, if its residues can form solids, and its carbon graphite, with no barrier": [0, 0.0064, 0, 0, 0.0069, 0, 0], "atoms from Al(N(CH3)2)3 alone, in one dose after a long exposure of the clean face": [0.014, 0, 0.028, 0.14, 2.8, 35, 310], "still_changing_in_the_last_cycle": "75 to 100 and 150 to 175 °C", "earlier_cycles_that_did_grow_where_the_last_doesn't,_if_ten_or_more": {"200 °C": 44, "225 °C": 26, "250 °C": 15}, "where_the_layer_swings_from_cycle_to_cycle_so_that_the_last_ones'_mean_is_given": "325 to 350 °C", "C left in broken ligands by its first dose": [0.014, 0.027, 0.08, 0.88, 0.66, 0.8, 1.8]}, "RPBE": {"outcomes": {"50 to 175 °C": "no growth of NiAl", "200 to 250 °C": "no growth of NiAl, with solid C favoured", "275 to 300 °C": "no growth of NiAl, with solid AlN favoured", "325 °C": "no growth of NiAl, with solid C favoured", "350 to 450 °C": "no growth of NiAl", "475 °C": "no growth of NiAl; the co-reactant by itself, from the clean face, goes on depositing its own metal", "500 to 650 °C": "growth, off the film's composition; the co-reactant by itself, from the clean face, goes on depositing its own metal"}, "°C": [100, 150, 200, 250, 300, 350, 400], "Ni in a cycle": [0, 0, 0, 0.0093, 0.015, 0.038, 0.07], "Al in a cycle": [0, 0, 0, 0.0055, 0.015, 0.04, 0.087], "Ni from the precursor alone, with no sink for its carbon": [0, 0, 0, 0.011, 0.014, 0.011, 0.011], "Ni from the precursor alone, if its residues can form solids, and its carbon graphite, with no barrier": [0, 0, 0, 0.011, 0.018, 0.0097, 0.0099], "C left in broken ligands by its first dose": [0, 0, 0, 0, 0.037, 0.1], "at_400_°C_where_the_cycles_give_no_growth": {"left_on_each_nm2": {"Al*": 1.8}, "most_limiting_step": "Ni(tmeda)Cl2* → Ni(tmeda)Cl* + Cl*, in the dose and purge of Ni(tmeda)Cl2. Its barrier on the bare face is 0.37 eV. Made ten times faster both ways, it raises the growth a few cycles later from 0.07 to 0.46, the most of 56 tried that pile up no residue. Over the last 20 of 200 more cycles the mean growth is 0.46 with that haste, and 0.07 without."}}, "rev-vdW-DF2, if every adsorbate crowds every other": {"50 °C": "no growth of NiAl, with solid AlCl3 favoured", "75 °C": "self-limited growth, off the film's composition, with solid C favoured", "100 °C": "self-limited growth, off the film's composition", "125 to 150 °C": "no growth of NiAl", "175 °C": "self-limited growth, off the film's composition, with solid C favoured", "200 °C": "no growth of NiAl", "225 °C": "self-limited growth, with solid C favoured", "250 °C": "self-limited growth, with solid AlN favoured", "275 to 300 °C": "no growth of NiAl, with solid C favoured", "325 to 350 °C": "no growth of NiAl, with solid AlN favoured", "375 to 400 °C": "self-limited growth, with solid AlN favoured", "425 °C": "self-limited growth, with solid AlN favoured; a dose converts or removes nearly all of the main solid within reach, so the amounts may depend on that assumed depth", "450 °C": "self-limited growth, off the film's composition, with solid AlN favoured", "475 to 550 °C": "self-limited growth, off the film's composition", "575 °C": "unlimited growth, off the film's composition, with solid C favoured; a dose converts or removes nearly all of the main solid within reach, so the amounts may depend on that assumed depth", "600 °C": "unlimited growth, off the film's composition, with solid C favoured", "625 to 650 °C": "unlimited growth, off the film's composition, with solid C favoured; the precursor by itself deposits more if its residues can form Ni3C (which is unstable to its elements at 300 °C, and so stands for an impure film)"}, "rev-vdW-DF2, if a metal atom can join or leave the film with one halogen, as at a kink": {"50 to 100 °C": "self-limited growth, off the film's composition, with solid C favoured", "125 to 200 °C": "no growth of NiAl, with solid C favoured", "225 to 250 °C": "no growth of NiAl, with solid C favoured; the co-reactant by itself, from the clean face, goes on depositing its own metal", "275 to 300 °C": "no growth of NiAl, with solid AlN favoured; the co-reactant by itself, from the clean face, goes on depositing its own metal", "325 °C": "growth, off the film's composition, with solid AlN favoured; the co-reactant by itself, from the clean face, goes on depositing its own metal", "350 to 375 °C": "the cycles deposit an excess of the co-reactant's metal, off the film's composition, with solid AlN favoured; a dose converts or removes nearly all of the main solid within reach, so the amounts may depend on that assumed depth; the co-reactant by itself, from the clean face, goes on depositing its own metal", "400 to 575 °C": "the cycles deposit an excess of the co-reactant's metal, off the film's composition; a dose converts or removes nearly all of the main solid within reach, so the amounts may depend on that assumed depth; the co-reactant by itself, from the clean face, goes on depositing its own metal", "600 to 650 °C": "the cycles deposit an excess of the co-reactant's metal, off the film's composition; the co-reactant by itself, from the clean face, goes on depositing its own metal"}}, "one_simulated_cycle": {"about": "Cycle 100 of rev-vdW-DF2's simulation at 75 °C, on each nm². Only the largest amounts are given.", "doses": [{"dose": "Ni(tmeda)Cl2", "gases_given_off_less_taken_up": {"Ni(tmeda)Cl2(g)": -0.24, "tmeda(g)": 0.22, "CH3NCH2(g)": 0.11, "H2(g)": 0.082, "HN(CH3)2(g)": 0.0086}, "left_after_its_purge": {"Al(N(CH3)2)2Cl*": 1.9, "CH3N(C)CH2CH2N(CH3)CH3*": 1.8, "CH3N*": 0.87, "Cl*": 0.35, "CH2N*": 0.14, "Ni*": 0.12}}, {"dose": "Al(N(CH3)2)3", "gases_given_off_less_taken_up": {"Al(N(CH3)2)2Cl(g)": 0.48, "CH3NCH2(g)": 0.32, "[Al(N(CH3)2)3]2(g)": -0.24, "H2(g)": 0.18, "HN(CH3)2(g)": 0.038, "tmeda(g)": 0.0081}, "left_after_its_purge": {"CH3N(C)CH2CH2N(CH3)CH3*": 1.8, "Al(N(CH3)2)2Cl*": 1.8, "CH3N*": 0.81, "CH2N*": 0.2, "Al(N(CH3)2)3*": 0.13, "Ni*": 0.12}, "change_in_solids": {}}, {"dose": "H2", "gases_given_off_less_taken_up": {"H2(g)": -0.066, "tmeda(g)": 0.018, "HN(CH3)2(g)": 0.0084}, "left_after_its_purge": {"CH3N(C)CH2CH2N(CH3)CH3*": 1.8, "Al(N(CH3)2)2Cl*": 1.7, "CH3N*": 0.87, "CH2N*": 0.13, "Al(N(CH3)2)3*": 0.13, "Ni*": 0.12}, "change_in_solids": {}}], "atoms_still_piling_up_in_each_cycle": {"H": 0.0081}}, "simulated_window_up_to_400_°C": {"rev-vdW-DF2": "none", "r²SCAN+rVV10": "none", "optB88-vdW": "none", "RPBE": "none", "agreement": "No functional has one.", "rev-vdW-DF2, if every adsorbate crowds every other": "none", "rev-vdW-DF2, if the steps whose tops weren't found have no barrier": "none", "rev-vdW-DF2, if a metal atom can join or leave the film with one halogen, as at a kink": "none", "self-limited growth, without the window's other conditions": {"rev-vdW-DF2": "50 to 100 °C", "r²SCAN+rVV10": "100 and 325 to 350 °C", "optB88-vdW": "50 to 175 °C", "RPBE": "none"}}}